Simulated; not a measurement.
{"formula": "C12H10Cl2N2", "space_group": "P2_1/c", "property": "relaxed structure and formation energy", "method": {"name": "r²SCAN+rVV10", "program": "dft", "known_error": "On molecular and organic crystals with hydrogen in our tests, none with a Hubbard U, it put 14 formation energies 0.1 eV per atom below their measured enthalpies, and made volumes 5% too small, on average. Its competing phases and elements may have used any of our builds. Put on one zero, their energies agreed within 0.13 meV per atom in nine of ten, but about one magnetic run in fifty ended in another state."}, "notes": ["The hull is built from a list of measured and predicted phases of these elements, in the same method. Most of those were relaxed by a learned potential and then loosely by DFT, which in a few left the potential's cell as it was.", "The formation energy leaves out zero-point energy, which matters with so much hydrogen.", "The cohesive energy is relative to free atoms, and not to free molecules.", "An organic compound can lie far above the hull and still keep, since its bonds change only over high barriers.", "The groups are judged by their atoms' distances, and leave out bonds to metals.", "A label such as C1 counts that element's sites, in the structure's order.", "The formation energy is relative to graphite, H₂ molecules, N₂ molecules and Cl₂ molecules.", "Our list of phases has no other structure of this formula, so none was compared.", "In a crystal of molecules, the gap in r²SCAN+rVV10 was typically 35 to 45% narrower than by G₀W₀ in our tests."], "values": {"formation_energy_eV_per_atom": -0.057, "energy_above_hull_meV_per_atom": 293, "cohesive_energy_eV_per_atom": 4.98, "band_gap_eV": 3.29, "gap_is_direct": true, "least_direct_gap_eV": 3.29, "density_g_per_cm3": 1.58, "volume_Å3_per_atom": 10.24, "magnetic_order": "none", "covalent_groups_of_non_metals_per_formula_unit": {"C12H10Cl2N2": 1}, "dimensions_of_bonding": 0, "is_polar": false, "nearest_neighbours_Å": {"C–H": 1.08, "C–N": 1.33, "C–Cl": 1.83}, "neighbours": {"C1 and C4": "1 N at 1.33 to 1.34 Å and 2 C at 1.39 to 1.49 Å", "C2, C3 and C5": "1 H at 1.08 to 1.09 Å and 2 C at 1.39 to 1.40 Å (C–C–C 118 to 119°)", "C6": "2 H at 1.09 Å (111° apart), 1 C at 1.49 Å and 1 Cl at 1.83 Å (C–C–Cl 111°)", "H1, H2, H3, H4 and H5": "1 C at 1.08 to 1.09 Å", "N": "2 C at 1.33 and 1.34 Å (118° apart)", "Cl": "1 C at 1.83 Å"}, "lowest_mixture_of_other_formulas": [{"formula": "NH4Cl", "space_group": "P-43m", "share_of_atoms": 0.462, "formation_energy_eV_per_atom": -0.706, "structure_is_from": "the Materials Project"}, {"formula": "C", "share_of_atoms": 0.442}, {"formula": "CH4", "space_group": "I-43m", "share_of_atoms": 0.096, "formation_energy_eV_per_atom": -0.258, "structure_is_from": "the Materials Project"}], "energy_above_that_mixture_meV_per_atom": 293}, "structure": {"cell": {"a": 11.689, "b": 4.246, "c": 10.745, "beta": 92.98}, "sites": [["C", "4e", 0.0546, 0.0189, 0.4688], ["C", "4e", 0.0604, 0.2094, 0.3634], ["C", "4e", 0.1636, 0.2344, 0.3063], ["C", "4e", 0.2445, 0.6142, 0.962], ["C", "4e", 0.2576, 0.068, 0.3558], ["C", "4e", 0.3421, 0.7001, 0.5191], ["H", "4e", 0.0156, 0.6671, 0.6713], ["H", "4e", 0.1708, 0.118, 0.7245], ["H", "4e", 0.312, 0.4889, 0.5641], ["H", "4e", 0.3399, 0.0789, 0.314], ["H", "4e", 0.4061, 0.6444, 0.4525], ["N", "4e", 0.1456, 0.6375, 0.0179], ["Cl", "4e", 0.418, 0.5768, 0.1428]], "relaxed_in": "r²SCAN+rVV10", "before_relaxation": {"source": "a measured one from the Crystallography Open Database", "space_group": "P2_1/c", "cell": {"a": 11.769, "b": 4.368, "c": 10.889, "beta": 93.59}, "sites": [["C", "4e", 0.0544, 0.0194, 0.4695], ["C", "4e", 0.0601, 0.2056, 0.3659], ["C", "4e", 0.1627, 0.2305, 0.3107], ["C", "4e", 0.2435, 0.6086, 0.9649], ["C", "4e", 0.2563, 0.069, 0.3604], ["C", "4e", 0.3414, 0.7119, 0.5227], ["H", "4e", 0.0052, 0.6864, 0.6663], ["H", "4e", 0.1689, 0.1441, 0.7401], ["H", "4e", 0.3128, 0.5181, 0.5565], ["H", "4e", 0.3274, 0.0793, 0.3239], ["H", "4e", 0.3951, 0.6603, 0.4594], ["N", "4e", 0.145, 0.6337, 0.0194], ["Cl", "4e", 0.4151, 0.5708, 0.1449]]}}, "measured": ["Measured at 150 K: a = 11.769 Å, b = 4.368 Å, c = 10.889 Å and β = 93.59° (Acta Crystallographica E, 2004; COD 2203664). The relaxed volume is 4.7% smaller. In the measured cell, the relaxed fractional coordinates put every atom but H within 0.07 Å of its measured place, and every H within 0.21 Å. A measured place of H is often rough, above all where it was found with X-rays, which hardly see H and put it too near the atom that it is bonded to."], "notes_on_the_results": {"notes": ["DFT reaches this structure both by itself and after a learned potential has taken the relaxation's first steps. No distortion of lower symmetry was looked for, except any that an order of spins or orbitals brings, so the crystal may be unstable against one.", "The strongest bonds, judged by their lengths, form separate C₁₂H₁₀N₂Cl₂ groups, and the shortest contact between those is H–N at 2.48 Å. Between atoms other than H it is C–C at 3.33 Å.", "No moments survive from a start with parallel spins.", "The band gap is direct, at the zone-boundary point k = (0.5, 0, 0). The conduction bands are as low at a point near k = (0.15, 0, 0.04), to within 0.01 eV. Here k is in the reciprocal axes of the conventional cell."]}, "run_times": {"relaxation_and_ground_state": ["The learned potential PET-MAD, first guess at the structure, which DFT may not use (52 atoms): 25 s on 4 vCPUs (AMD EPYC).", "r²SCAN+rVV10 single point, 2 runs (52 atoms, 20 k-points, spin-polarised): 12 to 18 s each on 16 vCPUs (Intel Xeon).", "r²SCAN+rVV10 relaxation, 5 runs (52 atoms): from 9 s (20 k-points, 2 steps) to 31 s (12 k-points, 9 steps) on 16 vCPUs, summing to 1.8 min.", "r²SCAN+rVV10 single point with band energies, 3 runs (52 atoms, 20 k-points): from 8 s (bands at 10 k-points) to 15 s (bands at 21 k-points) on 16 vCPUs (Intel Xeon), summing to 38 s.", "Together these used 48 vCPU-minutes."]}}